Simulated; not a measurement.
{"formula": "SrMnCl6", "space_group": "C2/c", "property": "refractive index and optical absorption", "method": {"name": "r²SCAN+U+rVV10 by independent particles, moved to HSE06's gap, without excitons, local fields, phonons or spin–orbit coupling", "program": "dft", "known_error": "We have no test on magnets, and in our tests on 54 other crystals with direct gaps over 1.2 eV, it missed the refractive index measured below the gap by 3% on average."}, "notes": ["In a magnet one shift for all transitions is crude, and those within an ion's own shell, which colour many such crystals, are missing.", "The onsets share the error of HSE06's gap. In our tests on 44 magnetic insulators of 3d metals, HSE06 missed the measured gap, mostly an edge of absorption, by 0.7 eV on average, and was usually too wide.", "Coordinates of k are in the reciprocal axes of the conventional cell.", "The remaining notes are on the crystal's structure and ground state.", "In our tests on five chlorides and bromides, the gap in r²SCAN with a U was up to 1.5 eV too narrow.", "r²SCAN+U+rVV10 can choose the wrong magnetic order, or give one to a crystal that really has none."], "structure": {"cell": {"a": 9.319, "b": 8.302, "c": 10.053, "beta": 92.13}, "sites": [["Sr", "4e", 0, 0.5297, 0.25], ["Mn", "4c", 0.25, 0.25, 0], ["Cl", "8f", 0.0238, 0.1839, 0.9272], ["Cl", "8f", 0.1874, 0.2224, 0.2176], ["Cl", "8f", 0.1872, 0.4829, 0.5015]], "relaxed_in": "r²SCAN+U+rVV10 (U = 1.7 eV on Mn)", "starting_structure": "a guess, made by putting other elements into another crystal's structure, and relaxing or resizing it with learned potentials"}, "values": {"refractive_index_at_long_wavelengths": 2.15, "electronic_permittivity": 4.63, "refractive_index_at_589_nm": 2.7, "refractive_index_at_589_nm_by_polarisation": {"at 4° from c": 2.44, "nearly perpendicular to the bc plane": 2.61, "along b": 3.03}, "birefringence_at_long_wavelengths": 0.086, "birefringence_at_589_nm": 0.588, "abbe_number": null, "onset_of_direct_absorption_at_1_per_μm_eV": 1.98, "onset_above_band_gap_eV": 0.09, "onset_of_direct_absorption_at_10_per_μm_eV": 2.25, "direct_absorption_at_589_nm_per_μm": 4.7, "efficiency_of_an_ideal_solar_cell_0.5_μm_thick_by_direct_absorption_percent": 22.1}, "ground_state": {"method": "r²SCAN+U+rVV10", "program": "dft", "energy_above_hull_meV_per_atom": 11, "magnetic_order": "ferromagnetic"}, "notes_on_the_results": {"notes": ["Every transition is moved up by 0.84 eV, which makes the least direct gap 1.94 eV, as in HSE06. The band gap in HSE06 is 1.89 eV, and without phonons nothing is absorbed between the two.", "The transition across r²SCAN+U+rVV10's least direct gap, at a point near k = (0.22, 0, −0.04), is weak: its Kane energy 2|p|²/m is 0.05 eV, as a mean over polarisations. The first transition at that point whose mean Kane energy is 1 eV or more lies 2.31 eV higher.", "Some polarisation reaches 1 per μm at 1.96 eV, and at 2.18 eV all of them do, a spread of 0.21 eV. The first polarisation lies along b and the last nearly perpendicular to the ab plane, 90° apart.", "Up to 9 eV, the mean ε₂, smoothed by 0.1 eV, has peaks of 4.0 at 2.7 eV, 4.9 at 4.9 eV and 1.4 at 7.0 eV.", "Light of 589 nm lies above the direct gap, so the index there is the real part of a complex one, which we haven't tested and which can change fast with the wavelength. The mean index doesn't rise from 656 nm to 486, where it is 2.48 and 2.44, so it has no Abbe number.", "Sunlight (AM1.5G) offers 17.1 mA/cm² above the band gap of 1.89 eV, of which a film 500 nm thick on a mirror, with no reflection at its front, absorbs 15.1. With only the radiative loss of a perfect absorber with that gap, a film's efficiency would be 22.1%."]}, "run_times": {"this_property": ["HSE06 single point with band energies (16 atoms, 18 k-points, bands at 7 k-points, spin-polarised): 23 s on 16 vCPUs (AMD EPYC).", "r²SCAN+U+rVV10 single point with independent-particle optics (16 atoms, 100 k-points, 50-point k-mesh for the optics, 162 bands, k·p interpolation between the k-points, spin-polarised): 33 s on 16 vCPUs (AMD EPYC).", "r²SCAN+U+rVV10 single point with independent-particle optics (16 atoms, 100 k-points, 1 k-point for the optics, 44 empty bands, spin-polarised): 93 s on 16 vCPUs (Intel Xeon).", "Together these used 40 vCPU-minutes."]}}